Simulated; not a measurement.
{"material": "amorphous Al₃₉Sn₃₉Zn₂₂ oxide", "family": "amorphous oxide semiconductors", "design": {"base": "Zn", "second": "Al", "second_percent": 39, "third": "Sn", "third_percent": 39, "fourth": null, "fourth_percent": 0}, "nominal_atomic_percent": {"Al": 15.09, "O": 61.32, "Sn": 15.09, "Zn": 8.51}, "method": "One cell of this glass, which learned potentials quenched from the melt and DFT then relaxed. One cell's values scatter about the glass's. Springs kept the hot anions from pairing. So fast a quench leaves more disorder than a real glass has, and the composition may really crystallise or unmix. VASP then calculated the cells in r²SCAN+rVV10 at one k-point, without spin. A cell counts as relaxed if no force is over 0.15 eV/Å. A learned potential proposes how the ions follow a strain or a field, and directions in which it slides are pinned. That can leave one cell's modulus a fifth too high. The moduli are Voigt's averages, an upper bound. Neighbours are counted within 1.32 times the cation's usual distance to its three nearest anions, and their means are over the cations. The mean bond length averages each kind of bond's median. The formation energy is from the elements' crystals and molecules, whose runs had their own cutoff and k-meshes, with no correction. The electrons' responses are plain r²SCAN's. The spectrum is of independent electrons on a finer mesh, with the empty bands raised by HSE06's shift. Tauc's line is fitted where α is 30,000 to 200,000 per cm, and no gap is given where it ends well below the cells' lowest transitions. The index is at 633 nm, from ε∞ in a finite field, with that spectrum's dispersion.", "check_against_measurements": {"summary": "Against measurements on dense films and bulk glasses of oxides and oxynitrides, this method's mean error, and its root-mean-square error in a change, were: density 1% low and 5% (45 cases); Young's modulus 18% low and 21% (29 cases); index 1% high and 3% (34 cases); dielectric constant κ 3% low and 37% (76 cases); Tauc gap 13% low and 23% (31 cases, and 1 with no value). Over amorphous materials of all sorts, they were 1% high and 2% for 50 bond lengths, and 1% high and 13% for 53 coordination numbers. No formation energy or thermal conductivity was compared.", "properties": {"density": {"bar": "met", "least_change_taken_as_resolved": "12%"}, "Young's modulus": {"bar": "missed, with an error in a change of 21% (23% among films), against a bar of 11% and 64% for predicting no change", "least_change_taken_as_resolved": "26%"}, "refractive index": {"bar": "missed, with an error in a change of 4.1% among films, against a bar of 3.5% and 19% for predicting no change", "least_change_taken_as_resolved": "7%"}, "dielectric constant κ": {"bar": "missed, with an error in a change of 37% (45% among films), against a bar of 15% and 90% for predicting no change", "least_change_taken_as_resolved": "57%"}, "mean bond length": {"bar": "missed, with an error in a change of 2.7% among films, against a bar of 2% and 22% for predicting no change", "least_change_taken_as_resolved": "4%"}, "mean coordination number": {"bar": "missed, with an error in a change of 13% (15% among films), against a bar of 10% and 69% for predicting no change", "least_change_taken_as_resolved": "17%"}}}, "atoms_in_the_cell": {"Al": 16, "O": 62, "Sn": 15, "Zn": 8}, "density_g_per_cm3": 5.23, "youngs_modulus_gpa": 137.364, "mean_coordination": 5.154, "mean_bond_length_angstrom": 1.964, "formation_energy_ev_per_atom": -2.302, "bulk_modulus_gpa": 128.851, "shear_modulus_gpa": 51.94, "failures": [], "structure_from_the_learned_potential": {"cubic_cell_side_angstrom": 10.579, "positions_angstrom": {"Al": [[1.173, 0.422, 3.105], [10.297, 0.223, 5.925], [4.282, 0.453, 2.228], [5.618, 3.216, 3.694], [4.189, 5.935, 4.735], [4.028, 6.26, 7.765], [6.568, 8.764, 1.256], [10.019, 5.432, 3.241], [1.67, 8.303, 7.806], [3.146, 1.89, 4.723], [3.83, 4.272, 10.389], [6.373, 2.316, 1.002], [5.177, 1.655, 6.773], [6.581, 7.797, 9.075], [7.343, 5.753, 4.69], [2.66, 0.528, 7.403]], "O": [[9.619, 3.223, 1.889], [10.306, 5.741, 9.266], [0.821, 7.587, 6.414], [5.329, 9.598, 2.351], [0.693, 1.158, 4.668], [3.588, 0.49, 0.557], [9.026, 10.129, 7.375], [0.688, 5.104, 1.963], [5.411, 3.412, 10.499], [10.488, 7.039, 3.775], [3.639, 7.89, 5.409], [1.169, 10.195, 6.832], [6.879, 4.074, 4.933], [5.173, 8.559, 10.39], [7.663, 1.764, 4.413], [7.929, 3.903, 10.48], [2.976, 0.727, 3.383], [10.331, 8.59, 0.979], [8.23, 5.711, 3.15], [6.153, 9.55, 8.274], [7.743, 1.313, 1.579], [2.597, 3.644, 9.193], [8.073, 4.142, 7.627], [1.076, 1.039, 1.401], [6.739, 6.146, 9.883], [9.836, 4.127, 4.47], [3.754, 5.291, 6.331], [6.258, 0.868, 10.151], [0.16, 2.753, 10.193], [4.424, 4.548, 3.529], [4.172, 1.255, 8.27], [5.506, 3.327, 7.424], [1.261, 9.228, 3.412], [8.459, 6.497, 5.83], [4.826, 2.336, 5.071], [8.27, 7.574, 8.236], [5.832, 6.612, 4.569], [6.699, 3.78, 2.237], [4.57, 5.218, 9.034], [2.127, 3.306, 4.102], [5.285, 1.868, 2.414], [9.257, 0.545, 9.825], [9.828, 0.202, 2.725], [7.768, 8.946, 2.7], [6.909, 1.252, 7.114], [7.66, 8.691, 10.383], [0.578, 4.533, 6.881], [6.071, 7.071, 1.764], [3.003, 3.22, 1.136], [9.489, 9.441, 4.964], [4.145, 0.197, 6.076], [2.671, 6.281, 3.768], [1.757, 0.804, 8.967], [5.414, 7.325, 7.673], [2.507, 6.823, 8.388], [2.444, 2.164, 6.421], [3.367, 5.632, 0.901], [3.289, 9.342, 8.08], [9.06, 6.202, 0.876], [6.647, 9.053, 5.57], [9.73, 1.946, 6.455], [0.383, 8.558, 8.966]], "Sn": [[9.979, 4.454, 0.277], [6.479, 4.295, 8.947], [9.838, 8.73, 2.86], [7.627, 0.269, 8.767], [7.211, 5.491, 1.279], [4.58, 10.356, 9.567], [4.878, 8.975, 6.58], [1.667, 7.741, 4.679], [2.055, 1.976, 10.485], [7.872, 2.757, 6.171], [9.53, 7.653, 10.018], [9.67, 1.395, 1.025], [2.59, 4.617, 2.559], [0.638, 3.091, 5.525], [8.443, 8.424, 6.371]], "Zn": [[0.121, 10.446, 8.746], [7.816, 0.27, 3.284], [1.46, 5.188, 8.46], [4.376, 7.095, 0.656], [9.484, 5.491, 7.247], [8.379, 3.159, 3.284], [3.533, 3.622, 7.393], [6.066, 8.353, 3.772]]}}, "structure_relaxed_by_dft": {"cubic_cell_side_angstrom": 10.577, "positions_angstrom": {"Al": [[1.179, 0.416, 3.106], [10.299, 0.216, 5.93], [4.282, 0.456, 2.221], [5.612, 3.224, 3.695], [4.18, 5.935, 4.741], [4.032, 6.265, 7.766], [6.569, 8.775, 1.241], [10.015, 5.429, 3.237], [1.661, 8.319, 7.792], [3.152, 1.867, 4.73], [3.831, 4.276, 10.397], [6.37, 2.314, 1.007], [5.182, 1.649, 6.771], [6.574, 7.797, 9.069], [7.341, 5.749, 4.688], [2.659, 0.524, 7.402]], "O": [[9.606, 3.238, 1.888], [10.31, 5.741, 9.258], [0.784, 7.578, 6.42], [5.33, 9.6, 2.338], [0.705, 1.144, 4.673], [3.591, 0.498, 0.552], [9.031, 10.127, 7.377], [0.685, 5.109, 1.954], [5.412, 3.418, 10.506], [10.478, 7.037, 3.774], [3.63, 7.88, 5.411], [1.18, 10.17, 6.829], [6.886, 4.068, 4.923], [5.175, 8.561, 10.383], [7.655, 1.753, 4.425], [7.932, 3.891, 10.462], [2.98, 0.72, 3.379], [10.331, 8.592, 0.972], [8.227, 5.711, 3.147], [6.147, 9.549, 8.27], [7.742, 1.314, 1.584], [2.592, 3.648, 9.201], [8.07, 4.149, 7.619], [1.08, 1.047, 1.407], [6.739, 6.148, 9.878], [9.845, 4.124, 4.466], [3.77, 5.283, 6.339], [6.253, 0.874, 10.154], [0.16, 2.758, 10.194], [4.42, 4.555, 3.53], [4.173, 1.254, 8.264], [5.51, 3.322, 7.432], [1.27, 9.218, 3.408], [8.456, 6.492, 5.827], [4.83, 2.337, 5.075], [8.265, 7.583, 8.234], [5.825, 6.603, 4.567], [6.697, 3.779, 2.233], [4.565, 5.218, 9.034], [2.136, 3.289, 4.102], [5.286, 1.868, 2.422], [9.252, 0.569, 9.831], [9.835, 0.202, 2.727], [7.769, 8.944, 2.689], [6.915, 1.251, 7.135], [7.661, 8.713, 10.366], [0.6, 4.529, 6.875], [6.073, 7.086, 1.759], [3.003, 3.22, 1.137], [9.491, 9.441, 4.96], [4.142, 0.198, 6.069], [2.645, 6.26, 3.798], [1.755, 0.806, 8.964], [5.419, 7.324, 7.67], [2.508, 6.836, 8.364], [2.444, 2.152, 6.424], [3.369, 5.632, 0.914], [3.293, 9.347, 8.076], [9.046, 6.208, 0.864], [6.648, 9.047, 5.561], [9.734, 1.943, 6.448], [0.389, 8.561, 8.973]], "Sn": [[9.965, 4.457, 0.266], [6.479, 4.297, 8.944], [9.838, 8.73, 2.853], [7.627, 0.251, 8.78], [7.2, 5.493, 1.281], [4.575, 10.355, 9.562], [4.878, 8.973, 6.568], [1.647, 7.735, 4.689], [2.052, 1.982, 10.482], [7.873, 2.749, 6.179], [9.528, 7.651, 10.009], [9.669, 1.403, 1.039], [2.582, 4.613, 2.562], [0.647, 3.084, 5.521], [8.447, 8.422, 6.363]], "Zn": [[0.116, 10.448, 8.764], [7.811, 0.265, 3.293], [1.47, 5.195, 8.459], [4.365, 7.108, 0.665], [9.501, 5.487, 7.233], [8.373, 3.154, 3.298], [3.524, 3.611, 7.396], [6.068, 8.336, 3.75]]}}, "run_times": ["melt and quench on the learned potential PET-MAD-S 1.6 (with VASP's single points, to correct its pressure), 6 runs (96 to 103 atoms): 2,092 to 3,452 s each on 16 vCPUs (AMD EPYC, Intel Xeon).", "r²SCAN+rVV10 relaxation in VASP, 6 runs (96 to 103 atoms): 645 to 1,728 s each on 16 vCPUs (AMD EPYC, Intel Xeon).", "r²SCAN response to a field in VASP, 4 runs (96 to 103 atoms): 1,987 to 2,885 s each on 16 vCPUs (AMD EPYC).", "r²SCAN+rVV10 force constants in VASP, 4 runs (96 to 103 atoms): 1,277 to 1,747 s each on 16 vCPUs (AMD EPYC, Intel Xeon).", "r²SCAN+rVV10 elastic constants in VASP, 6 runs (96 to 103 atoms): 1,712 to 3,893 s each on 16 vCPUs (AMD EPYC, Intel Xeon).", "HSE06 levels in VASP, 4 runs (96 to 103 atoms): 241 to 288 s each on 16 vCPUs (AMD EPYC, Intel Xeon).", "r²SCAN optical spectrum in VASP, 4 runs (96 to 103 atoms): 860 to 1,607 s each on 16 vCPUs (AMD EPYC, Intel Xeon)."]}